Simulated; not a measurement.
{"formula": "Nd3Bi7", "space_group": "Immm", "property": "Bader charges", "method": {"name": "r²SCAN+rVV10, with Bader's analysis of the density", "program": "our DFT code", "known_error": "In our tests on ten compounds of lanthanides with 4f in the core, our DFT code's charge on the lanthanide was 0.03 to 0.08 e higher than VASP's, and no other element's differed by more."}, "notes": ["Sites are numbered by element in the order of the structure's list, and are given only where an element's atoms differ by 0.05 e or more.", "A Bader charge is not an oxidation state: in a salt it's usually smaller, and in an alloy it also counts how the atoms share the space.", "Our own script averages the atoms' charges, and gives any maximum of the density on a bond between two like atoms of a non-metal or metalloid to those atoms.", "Electrons between the atoms, as in an electride, count as an atom's unless the density has a maximum there.", "The values leave out spin–orbit coupling.", "The remaining notes are on the crystal's structure and ground state.", "Nd is calculated as trivalent, with its 4f electrons held in the core, so their moment and levels are left out. Its PAW file is pslibrary's, regenerated with an added f projector that was set by agreement with VASP.", "The ground state's values with spin–orbit coupling are our DFT code's without it, plus the changes that VASP finds in r²SCAN, since our DFT code can't add it with our PAW files that hold 4f electrons in the core."], "structure": {"cell": {"a": 4.312, "b": 15.402, "c": 19.139}, "sites": [["Nd", "4i", 0, 0, 0.172], ["Nd", "8l", 0, 0.1375, 0.3676], ["Bi", "2a", 0, 0, 0], ["Bi", "2c", 0.5, 0.5, 0], ["Bi", "4g", 0, 0.3413, 0], ["Bi", "4j", 0.5, 0, 0.2998], ["Bi", "8l", 0, 0.2121, 0.1967], ["Bi", "8l", 0, 0.3587, 0.4136]], "relaxed_in": "r²SCAN+rVV10", "starting_structure": "a calculated one from the Open Quantum Materials Database"}, "values": {"mean_charges_e": {"Nd": 1.45, "Bi": -0.62}, "charges_of_unlike_sites_e": {"Bi1": -0.21, "Bi2": -0.52, "Bi3": -0.71, "Bi4": -1.37, "Bi5": -0.56, "Bi6": -0.38}, "mean_basin_volumes_Å3": {"Nd": 22.1, "Bi": 35.9}}, "ground_state": {"method": "r²SCAN+rVV10", "program": "our DFT code", "energy_above_hull_meV_per_atom": 18, "magnetic_order_without_4f_moments": "none"}, "run_times": {"this_property": ["Our DFT code, r²SCAN+rVV10 single point with Bader charges (20 atoms, 160 k-points): 42 s on 16 vCPUs (AMD EPYC)."]}}